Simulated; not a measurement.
{"formula": "HfVGa", "space_group": "I4/mmm", "property": "orbital make-up of the electronic states", "method": {"name": "r²SCAN, with Löwdin's projections of the states", "program": "our DFT code", "known_error": "In our tests on 61 crystals, our DFT code and VASP agreed within 0.05 eV on a centre and 1 point on a share nine times in ten, but another choice of orbitals often changes a share by 10 to 60% of itself, and typically moves a centre by 0.1 eV, or by 0.3 for an early metal's d and 0.7 for a metal's p."}, "notes": ["Our DFT code projects the states on free atoms' orbitals, made orthogonal by Löwdin's method, and our own script averages over energy, so counts and shares are approximate.", "A shell's centre is the mean energy of the middle 80% of its filled states, over all its element's atoms, and its marks are the means around their 10% and 90% points. Its count includes its share of the bonds, so a formally empty shell has one too.", "Energies are from the Fermi level, and states are counted down to −17 eV. A shell may have gaps between its marks, so its centre is a mean and needn't be a level. Weight in a distant band can pull a mark far out, and the centre too.", "Densities of states are of both spins, and are converged to about 5%, except beside narrow peaks and in dips. Those at the Fermi level are averaged over about 0.1 eV, so beside a steep edge they take in its tail.", "The rest of the states lies in shells that aren't named, such as most elements' outer s, or in no orbital, as between the atoms. Most metals' empty p shells aren't projected on, so their neighbours' counts and shares take in part of that weight.", "These states are calculated without spin–orbit coupling, which would split Hf 5d."], "caution": "The crystal's structure or ground state is in some doubt; see the notes after the results.", "structure": {"cell": {"a": 3.756, "c": 14.516}, "sites": [["Hf", "4e", 0, 0, 0.1766], ["V", "4c", 0, 0.5, 0], ["Ga", "4e", 0, 0, 0.3705]], "relaxed_in": "r²SCAN", "starting_structure": "a calculated one, made by putting other elements into a structure from the Materials Project or the Crystallography Open Database and relaxing it with the learned potential PET-OMat"}, "values": {"filled_shells": {"Hf 5d": {"electrons_per_atom": 3.0, "centre_eV": -1.71, "lower_mark_eV": -5.4, "upper_mark_eV": -0.3}, "V 3d": {"electrons_per_atom": 3.9, "centre_eV": -1.57, "lower_mark_eV": -3.5, "upper_mark_eV": -0.5}, "Ga 4s": {"electrons_per_atom": 1.1, "centre_eV": -6.88, "lower_mark_eV": -8.3, "upper_mark_eV": -3.8}, "Ga 4p": {"electrons_per_atom": 2.6, "centre_eV": -2.4, "lower_mark_eV": -5.0, "upper_mark_eV": -0.9}}, "states_at_the_fermi_level_per_eV_per_atom": 0.42, "mean_states_per_eV_per_atom_in_ranges_from_the_fermi_level": {"−1.5 to 0 eV": 0.98, "−0.3 to 0 eV": 0.58, "0 to 0.3 eV": 0.43, "0 to 1.5 eV": 0.67}, "shares_at_the_fermi_level_percent": {"Hf 5d": 52, "V 3d": 33, "Ga 4p": 10, "Ga 4s": 1, "the rest": 4}, "states_at_the_fermi_level_per_eV_per_atom_of_its_element": {"Hf 5d": 0.65, "V 3d": 0.41, "Ga 4s": 0.007, "Ga 4p": 0.13}}, "ground_state": {"method": "r²SCAN", "program": "our DFT code", "energy_above_hull_meV_per_atom": 17, "magnetic_order": "antiferromagnetic"}, "notes_on_the_results": {"notes": ["Within 1.5 eV of the Fermi level the density of states, per eV and atom and averaged over about 0.1 eV, is highest (1.70) at the lower end of that range. Within 1.5 eV of the Fermi level it is lowest (0.42) at the Fermi level.", "The remaining notes are on the crystal's structure and ground state.", "Only some starts reach its moments, and DFT often gives such a metal moments that the real one lacks, so this one's may not be real.", "In its magnetic order, a distortion strains the crystal by up to 0.6%, which is averaged out in the structure that is given."]}, "run_times": {"this_property": ["Our DFT code, r²SCAN single point with density of states (12 atoms, 7×7×7 k-mesh, 2,028-point k-mesh for the density of states, spin-polarised): 74 s on 16 vCPUs (AMD EPYC)."]}}